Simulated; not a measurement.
{"formula": "CoSb2O3I2", "space_group": "P-1", "property": "refractive index and optical absorption", "method": {"name": "r²SCAN+U+rVV10 by independent particles, moved to HSE06's gap, without excitons, local fields, phonons or spin–orbit coupling", "program": "dft", "known_error": "We have no test on magnets, and in our tests on 54 other crystals with direct gaps over 1.2 eV, it missed the refractive index measured below the gap by 3% on average."}, "notes": ["Spin–orbit coupling, which is left out, narrows the band gap by an estimated 0.14 eV, and may move the onsets by as much.", "The onsets share the error of HSE06's gap. In our tests on 44 magnetic insulators of 3d metals, HSE06 missed the measured gap, mostly an edge of absorption, by 0.7 eV on average, and was usually too wide.", "Coordinates of k are in the reciprocal axes of the conventional cell.", "The remaining notes are on the crystal's structure and ground state.", "In our tests on oxides, the gap in r²SCAN with a U missed measured ones by 0.5 eV on average, and was about as often too wide as too narrow.", "With spin–orbit coupling a gap in r²SCAN+U+rVV10 is usually too narrow, so it needn't be nearer the real one than the gap without.", "r²SCAN+U+rVV10 can choose the wrong magnetic order, or give one to a crystal that really has none."], "caution": "The crystal's structure or ground state is in some doubt; see the notes after the results.", "structure": {"cell": {"a": 5.16, "b": 8.42, "c": 8.814, "alpha": 79, "beta": 83.84, "gamma": 89.39}, "sites": [["Co", "2i", 0.0464, 0.2539, 0.4951], ["Sb", "2i", 0.4086, 0.9267, 0.6804], ["Sb", "2i", 0.413, 0.5014, 0.6813], ["O", "2i", 0.2788, 0.443, 0.4824], ["O", "2i", 0.2789, 0.7289, 0.6083], ["O", "2i", 0.2806, 0.0678, 0.4817], ["I", "2i", 0.1555, 0.8115, 0.2076], ["I", "2i", 0.2425, 0.3257, 0.1277]], "relaxed_in": "r²SCAN+U+rVV10 (U = 2.3 eV on Co)", "starting_structure": "a calculated one from the Open Quantum Materials Database"}, "values": {"refractive_index_at_long_wavelengths": 2.33, "electronic_permittivity": 5.43, "refractive_index_at_589_nm": 2.49, "refractive_index_at_589_nm_by_polarisation": {"at 38° from c": 2.29, "along b": 2.53, "at 30° from a": 2.65}, "birefringence_at_long_wavelengths": 0.262, "birefringence_at_589_nm": 0.359, "abbe_number": 10, "onset_of_direct_absorption_at_1_per_μm_eV": 3.27, "onset_above_band_gap_eV": 0.25, "onset_of_direct_absorption_at_10_per_μm_eV": 3.41, "direct_absorption_at_589_nm_per_μm": 0, "efficiency_of_an_ideal_solar_cell_0.5_μm_thick_by_direct_absorption_percent": 2.2}, "ground_state": {"method": "r²SCAN+U+rVV10", "program": "dft", "energy_above_hull_meV_per_atom": 0, "magnetic_order": "antiferromagnetic"}, "notes_on_the_results": {"notes": ["Every transition is moved up by 0.54 eV, which makes the least direct gap 3.25 eV, as in HSE06. The band gap in HSE06 is 3.02 eV, and without phonons nothing is absorbed between the two.", "The transition across r²SCAN+U+rVV10's least direct gap, at a point near k = (0.5, 0, 0.11), is weak: its Kane energy 2|p|²/m is 0.60 eV, as a mean over polarisations. The first transition at that point whose mean Kane energy is 1 eV or more lies 0.14 eV higher.", "Some polarisation reaches 1 per μm at 3.25 eV, and at 3.43 eV all of them do, a spread of 0.17 eV. The first polarisation lies at 28° from a and the last at 33° from c, 86° apart.", "Up to 10 eV, the mean ε₂, smoothed by 0.1 eV, has peaks of 7.6 at 4.7 eV and 4.6 at 9.0 eV.", "Sunlight (AM1.5G) offers 1.8 mA/cm² above the band gap of 3.02 eV, of which a film 500 nm thick on a mirror, with no reflection at its front, absorbs 0.9 by direct transitions. With only the radiative loss of a perfect absorber with that gap, a film's efficiency would be 2.2%.", "In a magnet one shift for all transitions is crude, and those within an ion's own shell, which colour many such crystals, are missing. Local fields would lower the index and the absorption most for light polarised perpendicular to its layers. In our tests on four layered semiconductors, that index less the one within the layers was 0.2 to 0.6 too high, so a large birefringence may be half the real one, and a small one many times too small or of the wrong sign. If p, d or f levels of Sb and I form a band edge, spin–orbit coupling mixes them, which can brighten a weak or forbidden transition, though not one that parity forbids, and can shrink the spread between polarisations.", "The remaining notes are on the crystal's structure and ground state.", "The lowest calculated mixture of competing phases rests on the fitted energy of Co, with which that metal's compounds are usually off by 0.1 eV for each of its atoms, and seldom by over 0.3. Alloys and other metal-rich compounds of Co are left out in r²SCAN+U+rVV10, and one of them might lower the mixture."]}, "run_times": {"this_property": ["HSE06 single point with band energies (16 atoms, 24 k-points, bands at 9 k-points, spin-polarised): 2.7 min on 16 vCPUs (Intel Xeon).", "r²SCAN+U+rVV10 single point with independent-particle optics (16 atoms, 112 k-points, 179 bands, k·p interpolation between the k-points, spin-polarised): 2.5 min on 16 vCPUs (Intel Xeon).", "r²SCAN+U+rVV10 single point with independent-particle optics (16 atoms, 112 k-points, 1 k-point for the optics, 42 empty bands, spin-polarised): 4.1 min on 16 vCPUs (Intel Xeon).", "Together these used 2.5 vCPU-hours."]}}